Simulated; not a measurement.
{"formula": "FeRh6Pt", "space_group": "P4/mmm", "property": "relaxed structure and formation energy", "method": {"name": "r²SCAN", "program": "dft", "known_error": "On magnetic metals in our tests, it missed measured formation enthalpies by 0.08 eV per atom and volumes by 2% on average. Its competing phases and elements may have used any of our builds. Put on one zero, their energies agreed within 0.13 meV per atom in nine of ten, but about one magnetic run in fifty ended in another state."}, "notes": ["A learned potential took the relaxation's first steps, and DFT finished it. No distortion of lower symmetry was looked for, except any that an order of spins or orbitals brings, so the crystal may be unstable against one.", "The values with spin–orbit coupling rest on a further run, with no atom moved and the spins started along c. All the others leave it out.", "The hull is built from a list of measured and predicted phases of these elements, in the same method. Most of those were relaxed by a learned potential and then loosely by DFT, which in a few left the potential's cell as it was.", "In our tests the cohesive energies of 22 transition metals missed by 0.4 eV per atom on average, and a compound carries its elements' errors in proportion.", "The states at the Fermi level are averaged over about 0.1 eV.", "A label such as Rh1 counts that element's sites, in the structure's order.", "The formation energy is relative to ferromagnetic bcc Fe, fcc Rh and fcc Pt.", "Our list of phases has no other structure of this formula, so none was compared.", "r²SCAN puts the magnetic metals Cr, Fe and Co too low in energy beside many of their compounds, so one that has been made can seem unstable, most of all where that element is among its competing phases. In our tests, the formation energies of CoSb, Co₂P, Zr₂Co, HfCo₂, FeGe, FeSi and Cr₃Si lay about 0.1 to 0.2 eV per atom above measured ones, but those of Pt's alloys with Cr or Fe (CrPt₃, FePt, FePt₃ and Fe₃Pt) lay about as far below.", "A non-collinear magnetic order, of which none was calculated, may be lower.", "r²SCAN can give a metal moments that are too large, or that the real one lacks, and can choose the wrong order."], "structure": {"cell": {"a": 5.38, "c": 3.81}, "sites": [["Fe", "1a", 0, 0, 0], ["Rh", "2f", 0, 0.5, 0], ["Rh", "4k", 0.2464, 0.2464, 0.5], ["Pt", "1c", 0.5, 0.5, 0]], "relaxed_in": "r²SCAN", "before_relaxation": {"source": "a calculated one from the Alexandria database", "space_group": "P4/mmm", "cell": {"a": 5.446, "c": 3.822}, "sites": [["Fe", "1a", 0, 0, 0], ["Rh", "2f", 0, 0.5, 0], ["Rh", "4k", 0.2454, 0.2454, 0.5], ["Pt", "1c", 0.5, 0.5, 0]]}}, "values": {"formation_energy_eV_per_atom": -0.054, "energy_above_hull_meV_per_atom": 51, "cohesive_energy_eV_per_atom": 5.43, "band_gap_eV": 0.0, "states_at_fermi_level_per_eV_per_atom": 1.2, "unenhanced_sommerfeld_coefficient_mJ_per_K2_per_mol_of_atoms": 2.83, "density_g_per_cm3": 13.07, "volume_Å3_per_atom": 13.79, "magnetic_order": "antiferromagnetic", "kind_of_order_is_decided_in_this_method": true, "net_moment_μB_per_formula_unit": 0.0, "formation_energy_with_spin_orbit_eV_per_atom": -0.057, "band_gap_with_spin_orbit_eV": 0.0, "states_at_fermi_level_with_spin_orbit_per_eV_per_atom": 1.2, "dimensions_of_bonding": 3, "is_polar": false, "nearest_neighbours_Å": {"Rh–Rh": 2.65, "Fe–Rh": 2.67, "Rh–Pt": 2.69}, "neighbours": {"Fe": "12 Rh (8 at 2.67 and 4 at 2.69 Å) [cuboctahedron]", "Rh1": "2 Fe at 2.69 Å, 2 Pt at 2.69 Å and 8 Rh at 2.69 Å [cuboctahedron]", "Rh2": "8 Rh (2 at 2.65, 4 at 2.69 and 2 at 2.73 Å), 2 Fe at 2.67 Å and 2 Pt at 2.71 Å [cuboctahedron]", "Pt": "12 Rh (4 at 2.69 and 8 at 2.71 Å) [cuboctahedron]"}, "shortest_distances_of_other_pairs_Å": {"Fe–Pt": 3.8, "Fe–Fe": 3.81, "Pt–Pt": 3.81}, "lowest_mixture_of_other_formulas": [{"formula": "FeRh2Pt", "space_group": "P4/mmm", "share_of_atoms": 0.5, "formation_energy_eV_per_atom": -0.21, "structure_is_from": "OQMD"}, {"formula": "Rh", "share_of_atoms": 0.5}], "energy_above_that_mixture_meV_per_atom": 51}, "run_times": {"relaxation_and_ground_state": ["The learned potential PET-OMat, first guess at the structure, which DFT may not use (8 atoms): 9 s on 4 vCPUs (AMD EPYC).", "r²SCAN single point, 9 runs: from 10 s (8 atoms, 300 k-points, light settings) to 43 s (8 atoms, 784 k-points, spin-polarised) on 4 vCPUs (Intel Xeon), summing to 3.8 min.", "r²SCAN single point, 3 runs (16 atoms, spin-polarised): from 12 s (160 k-points, light settings) to 56 s (8×8×8 k-mesh) on 16 vCPUs, summing to 80 s.", "r²SCAN relaxation, 2 runs (spin-polarised): 10 s (8 atoms, 350 k-points, 6 steps) and 18 s (16 atoms, 192 k-points, 4 steps) on 16 vCPUs.", "r²SCAN relaxation (16 atoms, 192 k-points, spin-polarised, 5 steps): 4.5 min on 16 vCPUs (Intel Xeon).", "r²SCAN single point, 2 runs (16 atoms, 8×8×8 k-mesh, spin-polarised): 92 s to 1.9 min each on 16 vCPUs (AMD EPYC).", "r²SCAN single point with band energies (16 atoms, 8×8×8 k-mesh, bands at 94 k-points, spin-polarised): 30 s on 16 vCPUs (AMD EPYC).", "r²SCAN single point with density of states (16 atoms, 5×5×5 k-mesh, 10×10×10 k-mesh for the density of states, spin-polarised): 22 s on 16 vCPUs (AMD EPYC).", "r²SCAN+SOC single point with density of states (16 atoms, 5×5×5 k-mesh, 10×10×10 k-mesh for the density of states): 55 s on 16 vCPUs (AMD EPYC).", "Together these used 3.3 vCPU-hours."]}}